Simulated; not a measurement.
{"formula": "CuGaS2", "space_group": "I-42d", "property": "Seebeck coefficient against doping and temperature", "of": {"carriers": "holes"}, "method": {"name": "Boltzmann equation at a constant relaxation time, on r²SCAN's bands with spin–orbit coupling", "program": "The DFT code and BoltzTraP2 26.3.1", "known_error": "In our only tests with gaps over 1 eV in r²SCAN, on three oxides and TiCoSb, whose gaps reach 2.2 eV, it fell short of all 14 measured coefficients, typically by a third."}, "notes": ["BoltzTraP2 interpolated the bands from 144 k-points that symmetry leaves distinct, and misses further points near the edges by about 2 meV.", "Each mass is that of one parabolic band with as many holes and the same conductivity or Seebeck coefficient.", "The values without an axis are for grains of all orientations side by side.", "While one sign of carrier conducts, the coefficient depends on how the relaxation time changes with energy, and not on its length. The second set of values has scattering in proportion to the density of states, which in doped crystals missed measurements by more, nearly always falling short, and sometimes had the wrong sign.", "Doping only moves the Fermi level in the static crystal's bands, which is crude at 10²¹ per cm³. Phonon drag and polarons are left out, and whether the crystal can be so doped or so heated isn't calculated.", "The remaining notes are on the crystal's structure and ground state.", "r²SCAN puts Cu's and Ag's filled d levels too high, so such a compound's gap is typically 0.6 to 1.1 eV too narrow, and can close."], "caution": "Some of these results are doubtful; see the notes after them.", "values": {"net_doping_per_cm3": [1e+18, 1e+19, 1e+20, 1e+21], "seebeck_coefficient_microvolt_per_K": {"300 K": [519, 328, 176, 81], "600 K": [678, 481, 294, 142], "900 K": [750, 557, 362, 185]}, "seebeck_coefficient_with_scattering_by_density_of_states_microvolt_per_K": {"300 K": [397, 208, 74, 32], "600 K": [542, 346, 169, 60], "900 K": [517, 432, 243, 93]}, "seebeck_coefficient_by_axis_microvolt_per_K": {"a": {"300 K": [538, 346, 183, 82], "600 K": [685, 487, 298, 142], "900 K": [752, 559, 363, 184]}, "c": {"300 K": [493, 304, 164, 80], "600 K": [667, 470, 287, 142], "900 K": [747, 553, 360, 186]}}, "conductivity_over_relaxation_time_1e18_per_ohm_m_s": {"300 K": [0.03, 0.29, 2.6, 23], "600 K": [0.024, 0.24, 2.4, 21], "900 K": [0.021, 0.21, 2.1, 19]}, "conductivity_over_relaxation_time_by_axis_1e18_per_ohm_m_s": {"a": {"300 K": [0.026, 0.26, 2.5, 22], "600 K": [0.023, 0.23, 2.3, 21], "900 K": [0.02, 0.2, 2.0, 18]}, "c": {"300 K": [0.038, 0.37, 2.9, 24], "600 K": [0.027, 0.27, 2.5, 22], "900 K": [0.022, 0.22, 2.2, 20]}}, "undoped_seebeck_coefficient_microvolt_per_K": {"900 K": -489}, "undoped_seebeck_coefficient_with_scattering_by_density_of_states_microvolt_per_K": {"900 K": -687}, "undoped_seebeck_coefficient_by_axis_microvolt_per_K": {"a": {"900 K": -493}, "c": {"900 K": -483}}, "undoped_conductivity_over_relaxation_time_1e18_per_ohm_m_s": {"900 K": 0.0028}, "undoped_conductivity_over_relaxation_time_by_axis_1e18_per_ohm_m_s": {"a": {"900 K": 0.0028}, "c": {"900 K": 0.003}}, "undoped_carriers_of_each_sign_per_cm3": {"900 K": 2e+16}, "fermi_level_below_the_valence_band_top_eV": {"300 K": [-0.08, -0.02, 0.06, 0.19], "600 K": [-0.25, -0.13, 0.0, 0.17], "900 K": [-0.45, -0.27, -0.08, 0.13]}, "conductivity_mass_in_electron_masses": {"300 K": [0.94, 0.96, 1.1, 1.2], "600 K": [1.2, 1.2, 1.2, 1.3], "900 K": [1.4, 1.4, 1.4, 1.5]}, "seebeck_mass_in_electron_masses": {"300 K": [1.2, 1.3, 1.7, 2.8], "600 K": [2.1, 2.1, 2.3, 2.8], "900 K": [2.5, 2.5, 2.6, 2.8]}, "highest_power_factor_over_relaxation_time_1e10_W_per_m_K2_s": {"300 K": 15, "600 K": 43, "900 K": 64}, "doping_at_that_power_factor_per_cm3": {"300 K": 1e+21, "600 K": 1e+21, "900 K": 1e+21}, "seebeck_coefficient_at_that_power_factor_microvolt_per_K": {"300 K": 81, "600 K": 142, "900 K": 185}, "with_a_coefficient_of_at_least_100_microvolt_per_K": {"highest_power_factor_over_relaxation_time_1e10_W_per_m_K2_s": {"300 K": 14}, "doping_at_that_power_factor_per_cm3": {"300 K": 6e+20}, "seebeck_coefficient_at_that_power_factor_microvolt_per_K": {"300 K": 101}}, "gap_of_these_bands_eV": 1.24}, "structure": {"cell": {"a": 5.319, "c": 10.513}, "sites": [["Cu", "4a", 0, 0, 0], ["Ga", "4b", 0, 0, 0.5], ["S", "8d", 0.2501, 0.25, 0.125]], "relaxed_in": "r²SCAN", "starting_structure": "a measured one from the Crystallography Open Database"}, "ground_state": {"method": "r²SCAN", "program": "dft", "energy_above_hull_meV_per_atom": 0, "magnetic_order": "none"}, "notes_on_the_results": {"notes": ["The bands have a gap of 1.24 eV, against a gap of 1.25 eV without spin–orbit coupling.", "Within 0.3 eV of their top, the valence bands have maxima at Γ (one valley), at Γ (one valley, 0.12 eV lower) and at Γ (one valley, 0.15 eV lower).", "At 900 K and light doping, the undoped crystal's own electrons and holes shrink the second set's values, which then hang on the gap.", "The undoped values hang on the gap, and the coefficient above all on the assumption that electrons and holes have the same relaxation time. At 900 K they hold only for a perfect crystal, since a real one's defects can outnumber so few carriers. At 300 and 600 K the gap is too wide for the sums to give them.", "The highest power factor is sought among the dopings of 10¹⁷ to 10²¹ per cm³ that give the coefficient the carriers' own sign, and leave the Fermi level within 0.5 eV of the gap. At 300, 600 and 900 K it is still rising at one of those limits. At 300 K its coefficient is under 100 μV/K in size, so the carriers' own conduction of heat would leave a poor thermoelectric."]}, "run_times": {"this_property": ["r²SCAN+SOC single point with band energies, 3 runs (8 atoms, 75 k-points): from 14 s (bands at 30 k-points) to 54 s (bands at 61 k-points) on 16 vCPUs, summing to 1.7 min.", "r²SCAN+SOC single point with band energies (8 atoms, 75 k-points, bands at 3 k-points): 57 s on 4 vCPUs (Intel Xeon).", "BoltzTraP2, band interpolation and Boltzmann transport (8 atoms, 12 bands, 144 irreducible k-points): 13 s on 4 vCPUs (AMD EPYC).", "BoltzTraP2, band interpolation and search for valleys (8 atoms, 12 bands, 144 irreducible k-points): 13 s on 4 vCPUs (AMD EPYC).", "Together these used 33 vCPU-minutes."]}}